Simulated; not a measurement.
{"formula": "La5Si2Sb2", "space_group": "Cmce", "property": "plasma frequency and Fermi velocity", "method": {"name": "r²SCAN+rVV10", "program": "The DFT code and BoltzTraP2 26.3.1", "known_error": "In our tests on 28 metals, its plasma frequencies missed the measured ones by 13% in the median and were mostly too high, most of all in the magnets Fe and FeSn, at 1.7 and 2.6 times the measured."}, "notes": ["BoltzTraP2 interpolated the bands from 558 irreducible k-points. The sums over the Fermi surface are at 300 K, without spin–orbit coupling. The plasma frequency is Drude's, unscreened. All electrons are taken to have one mean free path λ, which isn't calculated. Correlations that make electrons heavier are left out.", "These are the figures of the magnetic order that is given, and can change much with that order.", "The remaining notes are on the crystal's structure and ground state.", "r²SCAN+rVV10 can give a metal moments that are too large, or that the real one lacks, and can choose the wrong order."], "values": {"plasma_frequency_eV": 1.57, "rms_fermi_velocity_1e5_m_per_s": 2.12, "resistivity_times_mean_free_path_1e-16_ohm_m2": 46.3, "lowest_plasma_frequency_eV": 1.38, "highest_plasma_frequency_eV": 1.82, "resistivity_times_mean_free_path_along_best_axis_1e-16_ohm_m2": 34.3, "resistivity_times_mean_free_path_along_worst_axis_1e-16_ohm_m2": 61.8, "spin_polarisation_of_current_percent": 41}, "structure": {"cell": {"a": 15.954, "b": 8.245, "c": 8.272}, "sites": [["La", "4a", 0, 0, 0], ["La", "16g", 0.1311, 0.1769, 0.3247], ["Si", "8f", 0, 0.1086, 0.6081], ["Sb", "8d", 0.2078, 0, 0]], "relaxed_in": "r²SCAN+rVV10", "starting_structure": "a calculated one from the Alexandria database"}, "ground_state": {"method": "r²SCAN+rVV10", "program": "dft", "energy_above_hull_meV_per_atom": 7, "magnetic_order": "ferromagnetic"}, "notes_on_the_results": {"notes": ["The plasma frequency is 1.82 eV along c, 1.48 along b and 1.38 along a, with a root mean square of 1.57.", "The resistivity times λ is 34.3 × 10⁻¹⁶ Ω m² along c, 51.4 along b and 61.8 along a, with a harmonic mean of 46.3.", "The mean plasma frequency is 1.32 eV for the majority spin and 0.85 eV for the minority spin, which add in squares. In these sums the two spins have 0.35 and 0.29 states per eV and atom, with root-mean-square velocities of 2.41 and 1.70 × 10⁵ m/s. With one relaxation time, the current's spin polarisation is 41%, in favour of the majority spin."]}, "run_times": {"this_property": ["r²SCAN+rVV10 single point with band energies, 7 runs (18 atoms, 240 k-points, spin-polarised): from 85 s (bands at 36 k-points) to 3.8 min (bands at 558 k-points) on 16 vCPUs (AMD EPYC), summing to 18 min.", "BoltzTraP2, band interpolation and Boltzmann transport, 4 runs (18 atoms): from 4 s (16 bands, 207 irreducible k-points) to 5 s (16 bands, 558 irreducible k-points) on 4 vCPUs (AMD EPYC), summing to 19 s.", "Together these used 4.8 vCPU-hours."]}}